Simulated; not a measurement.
{"step": "MoF6* → MoF5* + F*", "covered_by": "NH*, 12 in the cell, or 10.7 a nm²", "face": "Mo(110)", "about": "Part of a network of reactions for the thermal atomic layer deposition of Mo on itself. The slab was cut from the crystal at rev-vdW-DF2's lattice (a = 3.149 Å), and is 6.7 Å thick, with its lowest 50% of atoms held. In rev-vdW-DF2's tests of this slab with Cl, CO and an adatom, a finer k-mesh than the energies' moved an energy of adsorption by up to 0.03 eV (1.5%), a wider cell (where the site was the same) by 0.02 eV (0.8%), and more held layers by 0.02 eV (0.9%), where the percentages are of those energies' mean size. ", "method": "Plane-wave PAW DFT in our DFT code. rev-vdW-DF2 made the structures and vibrations, from starts that learned potentials proposed, and r²SCAN+rVV10, optB88-vdW and RPBE are single points on those structures. optB88-vdW is close kin to rev-vdW-DF2, so their agreement shows little. RPBE has no dispersion, so it binds large fragments too weakly, to the slab and to each other. A star marks what is adsorbed. Energies are electronic, with no zero-point energy unless they say so. PET-MAD ran with D3 dispersion. The slab is Mo64, with its lowest 32 atoms held, in a cell of 1.12 nm² by 27.5 Å, with a dipole correction. Its k-mesh is 2×2 shifted for structures and 3×3 for energies, which are extrapolated from a Gaussian smearing of 0.2 eV. Each energy had a search for lower electronic states. rev-vdW-DF2's also tested for a magnet, and the other methods have spin only where it found one. In a bond or a structure the slab's atoms are marked (s) and the layer's (l), and z is from the slab's highest atom under the layer alone. Atoms count as bonded within 1.22 times the sum of their covalent radii plus 0.1 Å, and hollows of different stacking aren't told apart. Wavenumbers are with the slab held still, so by the reduced mass the stretch of a bond to one of its atoms is too low, by up to about half where that atom is much the lighter. The layer is held still too, so the stretch of a heavy atom's bond to one of its light atoms can be several times too low. The layer's copies are spectators, and whatever the equation names is added to them. Every structure has that same count, which stay whole on the slab but are arranged anew, and its energy is taken against the layer alone, as its own search arranged it, which needn't be the lowest way. What is added can squeeze the spectators into the rest of a small cell, which can cost more than on a wide face at this coverage. Only a metal atom that is added, bare or in a complex, may bond to spectators, and not if one of its ligands is their like. Any other bond to one counts as another species, and so as another step. Whether such a layer would form, or last at a process's temperature, isn't tested here. Each reactant and product is at its lowest found, in a cell of its own with the whole layer. But MoF6* was sought by landing the free molecule, so a lower form may lie behind a barrier. A path may pass through such a form, and the values still count from the given one.", "the_layer_alone_in_rev-vdW-DF2": {"copies_by_their_bonds": {"N to 3 Mo": 8, "N to 4 Mo": 4}}, "search": "The learned potential PET-MAD began 18 scans and 40 guesses with the bonds half made, tried tops in 64 further arrangements of the spectators, and refined the lowest. DFT tried 2 of its lowest paths, and a lower one may exist. Moves between sites, of the spectators too, are taken to be faster than the step.", "known_errors": ["Against 15 barriers of small molecules on Ru, Rh, Ir and NiAl, derived from measurements (three are those of functionals that match molecular beams, one of them RPBE), the mean absolute error was 0.41 eV (46% of the mean size) in rev-vdW-DF2, 0.50 (55%) in r²SCAN+rVV10, 0.35 (39%) in optB88-vdW and 0.16 (18%) in RPBE. On average rev-vdW-DF2 put the 7 from the gas 0.56 eV (77%) too low, the 5 splittings on the surface 0.29 eV (31%) too low and the 3 recombinations 0.28 eV (22%) too high. In rev-vdW-DF2, 29 differences between them of over 0.2 eV (0.87 on average) were 58% off, and 86% had the right sign. So rev-vdW-DF2 missed our pass mark (0.2 eV and 25%, with differences under 50% off and 85% right in sign). RPBE met it. Trends between faces are barely tested. No measured case had a halogen, a precursor or a large ligand, or was on Mo or a silicide.", "In all 26 whole reactions that were checked against tabulated enthalpies (of metal halides, carbonyls and RuO₄), all four methods put the way from the gaseous precursor to the film too far uphill, by a mean 1.6 to 1.9 eV a molecule (47% to 57% of the mean size). Their spread doesn't show this error, and how it's shared among the steps is unknown.", "That check is of clean faces. Among spectators only two values were checked, water's binding among O on Ru and CO's barrier to burning among O on Rh (with 0.44 of a layer, against the measured 0.5), and the mean absolute error was 0.18 eV (20% of the mean size) in rev-vdW-DF2, 0.33 (37%) in r²SCAN+rVV10, 0.18 (21%) in optB88-vdW and 0.27 (30%) in RPBE. These are too few for a pass.", "A lower arrangement may exist. A fragment that is no step's reactant has seldom had such a start.", "Of 161 random states and tops on covered faces, a search twice as long from another seed found one lower by over 0.1 eV for 29 (18%), by 1.12 eV at most, and only a higher one for 25. It found one for 1 of the 2 that had none.", "In 14 random cases with no spin in the narrower cells, VASP's r²SCAN+rVV10 gave the saddles' heights over their two ends within 0.008 eV of this program's on average (1.0% of their mean size), and 0.04 eV at worst."], "outcome": "The top is a saddle that was converged on DFT's forces, with a negative curvature along its mode. DFT relaxations from its two sides gave the structures before and after it. Those could stop at 0.05 eV/Å, so either may be a shelf and no true minimum. It's the highest point of a path of several stages, not all of which DFT followed. An earlier saddle, 0.02 eV lower in rev-vdW-DF2, changes how the reactants are bound, and this top is from a further search that began beyond it.", "top_above_the_reactants_eV": {"covered": {"rev-vdW-DF2": 0.73, "r²SCAN+rVV10": 0.74, "optB88-vdW": 0.84, "RPBE": 1.75, "range": "1.02 eV, 100% of their mean size (0.11 eV without RPBE)"}, "clean": {"r²SCAN+rVV10": 0.56, "optB88-vdW": 0.61, "RPBE": 0.3}}, "top_above_the_free_molecule_eV": {"covered": {"rev-vdW-DF2": -1.74, "r²SCAN+rVV10": -2.44, "optB88-vdW": -1.91, "RPBE": 0.23, "range": "2.67 eV, 169% of their mean size (0.70 eV without RPBE)", "signs": "differ, but only by RPBE's"}, "clean": {"r²SCAN+rVV10": -2.82, "optB88-vdW": -2.2, "RPBE": -1.16}}, "rise_of_the_top_from_the_clean_face_eV": {"r²SCAN+rVV10": 0.37, "optB88-vdW": 0.29, "RPBE": 1.39, "signs": "agree"}, "rates": {"about": "By transition-state theory, at kT/h over the highest in free energy of the top and the two sides, with no tunnelling, diffusion or count of equivalent paths. Where two fragments meet, a constant is per site, and is to be multiplied by both coverages. The adsorbate's atoms vibrate harmonically on a rigid slab, with imaginary modes and those under 50 cm⁻¹ raised to that, which understates the entropy of what is loosely bound. They leave out the layer's own vibrations and the entropy of its arrangements. The products apart have no energy here, so no rise to them is counted.", "°C": [200, 300, 400], "forward": {"rev-vdW-DF2_zero_point_change_to_the_top_eV": 0.03, "rev-vdW-DF2_prefactor_over_the_top_at_300_°C_per_s": "5.8e+10", "log10_rate_constant_per_s": {"rev-vdW-DF2": [2.7, 4.1, 5.1], "r²SCAN+rVV10": [2.6, 4.0, 5.0], "optB88-vdW": [1.6, 3.2, 4.3], "RPBE": [-8.1, -4.9, -2.6], "range": [10.8, 9.0, 7.7], "range_without_RPBE": [1.1, 0.9, 0.8]}}, "from_the_gas": {"about": "Of an ideal gas that is trapped at every collision, and then either leaves or takes this step, on 15 sites a nm². It assumes a free way to where the path begins, which may be a ready hole in the layer, so the real chance may be orders of magnitude lower.", "collisions_per_site_and_s_at_10_Pa": [5600.0, 5100.0, 4700.0], "log10_chance_per_collision_if_the_way_in_is_free": {"rev-vdW-DF2": [0.0, 0.0, 0.0], "r²SCAN+rVV10": [0.0, 0.0, 0.0], "optB88-vdW": [0.0, 0.0, 0.0], "RPBE": [-7.5, -6.9, -6.5], "range": [7.5, 6.9, 6.5], "range_without_RPBE": [0.0, 0.0, 0.0]}}}, "in_rev-vdW-DF2": {"apart": {"MoF6*": "F to 1 Mo (×2)", "MoF5*": "Mo to 3 Mo; F to 1 Mo; F to 2 Mo; Mo to a spectator's N"}, "along_the_path": {"before": {"eV_against_the_top_on_the_structures_mesh": -0.1, "parting_Mo1–F4_Å": 2.07, "bonded": "Mo to 2 Mo; F to 2 Mo (×2); F to 1 Mo"}, "top": {"eV_against_the_top_on_the_structures_mesh": 0.0, "parting_Mo1–F4_Å": 2.38, "bonded": "Mo to 2 Mo; F to 2 Mo (×3)"}, "after": {"eV_against_the_top_on_the_structures_mesh": -0.38, "parting_Mo1–F4_Å": 3.4, "bonded": "Mo to 3 Mo; F to 1 Mo; F to 2 Mo (×2)"}}, "at_the_top": {"bonds_to_the_slab_Å": {"Mo1–Mo(s)": [2.65, 2.86], "F3–Mo(s)": [2.14, 2.44], "F4–Mo(s)": [2.19, 2.44], "F6–Mo(s)": [2.18, 2.21]}, "own_bonds_Å": {"Mo1–F2": 1.91, "Mo1–F3": 2.2, "Mo1–F4": 2.38, "Mo1–F5": 1.91, "Mo1–F6": 2.37, "Mo1–F7": 1.92}, "bader_charge_e": -2.14, "bader_charges_e": {"Mo1": 1.86, "F2": -0.62, "F3": -0.7, "F4": -0.71, "F5": -0.61, "F6": -0.7, "F7": -0.64}, "work_function_eV": {"the_layer_alone": 2.9, "with_it": 4.4}, "wavenumbers_cm-1": "122i 70 88 140 154 175 190 195 213 249 264 280 308 316 319 338 376 385 545 563 579", "to_the_nearest_spectators_Å": ["F2–H(l) 1.95", "F5–H(l) 1.98", "F6–N(l) 2.57"], "structure_Å": "Mo1 0.00 0.00 2.33; F2 1.34 -0.93 3.32; F3 -1.51 1.52 1.82; F4 -0.08 -2.30 1.73; F5 0.47 1.58 3.30; F6 2.11 0.75 1.57; F7 -1.55 -0.63 3.26; Mo(s) -0.44 1.53 -0.04; Mo(s) 0.52 -1.11 -0.01; Mo(s) -3.11 1.69 -0.03; Mo(s) -1.34 -3.42 -0.03; Mo(s) 2.20 2.25 -0.06; Mo(s) 3.17 -0.27 -0.04; H(l) 2.29 -1.92 1.93; H(l) 0.52 3.05 1.99; N(l) 4.63 0.37 1.22"}}, "notes": ["On the clean face, the saddle's mode hardly changes the reacting Mo–F distance, so it's mainly another motion, such as a turn, a slide or an approach to the slab.", "The two faces' tops are bound in unlike ways, so their difference includes a change of path."], "doubts": ["The barrier to getting through the layer from the gas has no estimate here, and may be what limits this step.", "Some of these results are doubtful; see the notes after them."], "notes_on_the_results": {"doubts": ["In rev-vdW-DF2 1 of 6 starts of MoF5* didn't stay as they were. The lowest of those became MoF4* + F*, 0.72 eV above the given state, which may be short-lived.", "On PET-MAD 8 of 56 starts of MoF5* broke up, so it may split where it reaches the slab, as most of those starts put it in a ready hole in the layer. Its state is only the lowest that stayed whole.", "In rev-vdW-DF2 4 of 5 starts of MoF5* on the clean face didn't stay as they were. The lowest of those became MoF4* + F*, 0.76 eV below the given state, which may be short-lived.", "On PET-MAD 55 of 64 starts of MoF5* on the clean face broke up, so it may split as it lands. Its state is only the lowest that stayed whole."]}, "run_times": ["a search for a fragment's layers with the learned potential PET-MAD (100 atoms): 1,037 s on 16 vCPUs (AMD EPYC).", "anneals by molecular dynamics, and relaxations with a learned potential, and not DFT (88 atoms): 86 s on one shared H100.", "relaxations with a learned potential, and not DFT (88 atoms): 1 s on one shared H100.", "rev-vdW-DF2 relaxation of a slab in our DFT code, 4 runs (88 atoms): 40 to 48 s each on 16 vCPUs (AMD EPYC).", "rev-vdW-DF2 single point on a slab in our DFT code, with a search for lower electronic states, 4 runs (88 to 95 atoms): 24 to 697 s each on 16 vCPUs (AMD EPYC).", "a search for a fragment's poses with the learned potential PET-MAD (71 atoms): 204 s on 16 vCPUs (AMD EPYC).", "a search for a step's saddles with the learned potential PET-MAD, 3 runs (71 to 95 atoms): 1,413 to 2,476 s each on 16 vCPUs (AMD EPYC).", "a search for a fragment's poses among spectators with the learned potential PET-MAD (95 atoms): 210 s on 16 vCPUs (AMD EPYC).", "rev-vdW-DF2 search for a saddle and its ends in our DFT code, with the learned potential PET-MAD choosing the steps, 3 runs (95 atoms): 1,063 to 9,006 s each on 16 vCPUs (AMD EPYC).", "r²SCAN+rVV10 single point on a slab in our DFT code, with a search for lower electronic states, 2 runs (88 to 95 atoms): 205 to 278 s each on 16 vCPUs (AMD EPYC).", "optB88-vdW single point on a slab in our DFT code, with a search for lower electronic states, 2 runs (88 to 95 atoms): 51 to 62 s each on 16 vCPUs (AMD EPYC).", "RPBE single point on a slab in our DFT code, with a search for lower electronic states, 2 runs (88 to 95 atoms): 45 to 75 s each on 16 vCPUs (AMD EPYC).", "rev-vdW-DF2 force constants of an adsorbate by finite differences in our DFT code, 2 runs (95 atoms): 350 to 519 s each on 16 vCPUs (AMD EPYC)."]}